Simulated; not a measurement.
{"formula": "TiNi2Al3", "space_group": "P4/mmm", "property": "electric field gradients and quadrupole couplings", "method": {"name": "r²SCAN", "program": "our DFT code", "known_error": "In our tests on 74 crystals, none a known magnet or with a U, 83 quadrupole couplings lay typically 10% from the measured ones, but small ones can be far off, and in four salts with nearly degenerate d orbitals Fe's Mössbauer splittings were mostly 1.6 to 3 times too large."}, "notes": ["The gradients are for atoms at rest. Vzz is the tensor's principal value of largest size. A coupling is the size of eQVzz/h, for the isotope's tabulated quadrupole moment Q (Stone, IAEA, INDC(NDS)-0833, 2021). A site's number counts its element's sites in the structure's order.", "The gradient at Ni is less sure than the known error says. In our repeats of gradients over 0.3 × 10²¹ V/m² that passed our other checks, our DFT code's and VASP's sizes differed by over a quarter at 17 of 48 sites of Ni and 12 of 44 of Ir, against 4% of all others.", "The gradients are those of the magnetic state, whose order, uneven filling of the orbitals or slight distortion can give a site a gradient or an asymmetry that the structure's symmetry forbids. Where it makes a site's atoms differ, the largest is given. An NQR line leaves out the hyperfine field of that order, which would split it."], "caution": "Some of these results are doubtful; see the notes after them.", "values": {"sites": {"Ti": {"Vzz_1e21_V_per_m2": 3.35, "asymmetry": 0.0, "isotope": "49Ti", "quadrupole_coupling_size_MHz": 20.0, "highest_NQR_line_MHz": 4.29}, "Ni": {"Vzz_1e21_V_per_m2": 1.06, "asymmetry": 0.0, "isotope": "61Ni", "quadrupole_coupling_size_MHz": 4.16, "highest_NQR_line_MHz": 2.08}, "Al1": {"Vzz_1e21_V_per_m2": 0.17, "asymmetry": 0.0, "Vzz_axis": "along c", "isotope": "27Al", "quadrupole_coupling_size_MHz": 0.614, "highest_NQR_line_MHz": 0.184}, "Al2": {"Vzz_1e21_V_per_m2": -1.05, "asymmetry": 0.0, "Vzz_axis": "along c", "isotope": "27Al", "quadrupole_coupling_size_MHz": 3.71, "highest_NQR_line_MHz": 1.11}}}, "structure": {"cell": {"a": 2.853, "c": 9.694}, "sites": [["Ti", "1a", 0, 0, 0], ["Ni", "2g", 0, 0, 0.3525], ["Al", "1d", 0.5, 0.5, 0.5], ["Al", "2h", 0.5, 0.5, 0.2034]], "relaxed_in": "r²SCAN", "starting_structure": "a calculated one from the Alexandria database"}, "ground_state": {"method": "r²SCAN", "program": "our DFT code", "energy_above_hull_meV_per_atom": 17, "magnetic_order": "antiferromagnetic", "kind_of_order_is_decided_in_this_method": false}, "notes_on_the_results": {"notes": ["At Al1, a coarser mesh of k-points changes the gradient by 10%.", "By Löwdin's projections, Al1's p orbital along the axis of Vzz holds 0.81 electrons, and the two across it 0.82 each on average; Al2's p orbital along the axis of Vzz holds 0.89 electrons, and the two across it 0.80 each on average. These counts move charge from anions to cations, so they compare only between sites with like neighbours, and to about 0.03 electron. In our tests an imbalance of under 0.2 electron followed the gradient poorly.", "At Ti and Ni, a coarser mesh of k-points may change the gradient by up to a quarter, or by 0.04 × 10²¹ V/m² where it is small.", "The remaining notes are on the crystal's structure and ground state.", "The magnetic order is undecided, since the lowest states are too close to rank with confidence. Only some starts reach its moments, and DFT often gives such a metal moments that the real one lacks, so this one's may not be real."]}, "run_times": {"this_property": ["Our DFT code, r²SCAN single point with electric field gradients, 2 runs (12 atoms, spin-polarised): 18 s (576 k-points) and 32 s (1,152 k-points) on 16 vCPUs (AMD EPYC).", "Our DFT code, r²SCAN single point (12 atoms, 576 k-points, spin-polarised): 25 s on 16 vCPUs (AMD EPYC).", "Together these used 20 vCPU-minutes."]}}